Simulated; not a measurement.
{"formula": "RbGdFeO3", "space_group": "P2_1/m", "property": "Bader charges", "method": {"name": "r²SCAN+U (U = 2.5 eV on Fe), with Bader's analysis of the density", "program": "our DFT code", "known_error": "In our tests on over 100 crystals, our DFT code's and VASP's mean charges of an element differed by 0.01 e in the median, and by about 0.3 e at most, in perchlorates, where our DFT code's match a calculation with all the electrons."}, "notes": ["A Bader charge is not an oxidation state: in a salt it's usually smaller, and in an alloy it also counts how the atoms share the space.", "Our own script averages the atoms' charges, and gives any maximum of the density on a bond between two like atoms of a non-metal or metalloid to those atoms.", "The remaining notes are on the crystal's structure and ground state.", "In our tests on oxides, the gap in r²SCAN with a U missed measured ones by 0.5 eV on average, and was about as often too wide as too narrow.", "r²SCAN+U can choose the wrong magnetic order, or give one to a crystal that really has none.", "With a U, an order of the d orbitals can distort a crystal far more than it really does."], "caution": "The crystal's structure or ground state is in some doubt; see the notes after the results.", "values": {"mean_charges_e": {"Rb": 0.85, "Gd": 2.05, "Fe": 1.26, "O": -1.39}, "mean_basin_volumes_Å3": {"Rb": 27.1, "Gd": 15.1, "Fe": 11.0, "O": 17.8}}, "structure": {"cell": {"a": 3.578, "b": 9.343, "c": 6.636, "beta": 105.52}, "sites": [["Rb", "2e", 0.2565, 0.25, 0.5174], ["Gd", "2a", 0, 0, 0], ["Fe", "2e", 0.5301, 0.25, 0.0536], ["O", "2e", 0.9434, 0.25, 0.8978], ["O", "4f", 0.3981, 0.569, 0.7919]], "relaxed_in": "r²SCAN+U (U = 2.5 eV on Fe)", "starting_structure": "a calculated one from the Open Quantum Materials Database"}, "ground_state": {"method": "r²SCAN+U", "program": "our DFT code", "energy_above_hull_meV_per_atom": 186, "magnetic_order": "antiferromagnetic", "kind_of_order_is_decided_in_this_method": false}, "notes_on_the_results": {"notes": ["The remaining notes are on the crystal's structure and ground state.", "The crystal's structure is within 0.1 Å of space group Cmcm.", "The crystal's relaxation began in space group Cmcm with 12 atoms in the primitive cell, and didn't keep that symmetry.", "Started from a learned potential's guess instead, DFT relaxes the crystal into another form, with space group Cmcm and 18.02 Å³ per atom, which is 50 meV per atom lower, and which the energy above the hull doesn't count.", "The lowest calculated mixture of competing phases rests on the fitted energy of Fe, with which that metal's compounds are usually off by 0.1 eV for each of its atoms, and seldom by over 0.3. Alloys and other metal-rich compounds of Fe are left out in r²SCAN+U, and one of them might lower the mixture."]}, "run_times": {"this_property": ["Our DFT code, r²SCAN+U single point with Bader charges (24 atoms, 100 k-points, spin-polarised): 1.8 min on 16 vCPUs (Intel Xeon)."]}}